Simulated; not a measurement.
{"step": "Al(CH3CH(CH2)CH3)2(iPr-amd)* → Al(CH3CH(CH2)CH3)(iPr-amd)* + CH3CH(CH2)CH3*", "abbreviations": {"CH3CH(CH2)CH3": "isobutyl, C4H9", "iPr-amd": "N,N'-diisopropylacetamidinate, C8H17N2"}, "face": "NiAl(100)", "about": "Part of a network of reactions for the thermal atomic layer deposition of NiAl on itself. The slab was cut from the crystal at rev-vdW-DF2's lattice (a = 2.881 Å), and is 8.6 Å thick, with its lowest 57% of atoms held and Al outermost. In rev-vdW-DF2 its surface energy is 26% above that of the lowest face that was tried, (110), at chemical potentials midway between those of the film's equilibria with its two neighbouring solids. In rev-vdW-DF2's tests of this slab with Cl, CO and an adatom, a finer k-mesh than the energies' moved an energy of adsorption by up to 0.02 eV (1.4%), a wider cell (where the site was the same) by 0.007 eV (0.4%), and more held layers by 0.03 eV (1.9%), where the percentages are of those energies' mean size.", "method": "Plane-wave PAW DFT in our DFT code. rev-vdW-DF2 made the structures and vibrations, from starts that learned potentials proposed, and r²SCAN+rVV10, optB88-vdW and RPBE are single points on those structures. optB88-vdW is close kin to rev-vdW-DF2, so their agreement shows little, and RPBE has no dispersion, so it binds large fragments too weakly. A star marks what is adsorbed. Each fragment is alone in its cell on a clean face, where a film that grows is crowded and rough. Energies are electronic, with no zero-point energy unless they say so. The slab is Al72Ni54, with its lowest 72 atoms held, in a cell of 1.49 nm² by 30 Å, with a dipole correction. Its k-mesh is 2×2 shifted for structures and 3×3 shifted for energies, which are extrapolated from a Gaussian smearing of 0.2 eV. Each energy had a search for lower electronic states. rev-vdW-DF2's also tested for a magnet, and the other methods have spin only where it found one. Wavenumbers are with the slab held still, so by the reduced mass the stretch of a bond to one of its atoms is too low, by up to about half where that atom is much the lighter. Reactants and products are each at their lowest found, and apart, from runs that aren't among those timed here. Free molecules and solids were relaxed in rev-vdW-DF2 too, in cells and meshes of their own, and each method has one cutoff for them and the slab. Atoms count as bonded within 1.22 times the sum of their covalent radii plus 0.1 Å, and hollows of different stacking aren't told apart.", "search": "The learned potential PET-MAD began 18 scans and 40 guesses with the bonds half made, and refined the lowest, which it also tried at 24 other places. Another learned potential climbed from 32 copies of the lowest tops. A second search began from a low pose of Al(CH3CH(CH2)CH3)2(iPr-amd)* that DFT had relaxed. DFT tried 4 of the lowest paths, and a lower one may exist. Moves between sites and conformers are taken to be faster than the step. One calculator jumped between all these structures, which is the likely cause of any warning on its trajectory's energy.", "known_errors": ["Against 15 barriers of small molecules on Ru, Rh, Ir and NiAl, derived from measurements (three are those of functionals that match molecular beams, one of them RPBE), the mean absolute error was 0.41 eV (46% of the mean size) in rev-vdW-DF2, 0.50 (55%) in r²SCAN+rVV10, 0.35 (39%) in optB88-vdW and 0.16 (18%) in RPBE. On average rev-vdW-DF2 put the 7 from the gas 0.56 eV (77%) too low, the 5 splittings on the surface 0.29 eV (31%) too low and the 3 recombinations 0.28 eV (22%) too high. In rev-vdW-DF2, 29 differences between them of over 0.2 eV (0.87 on average) were 58% off, and 86% had the right sign. So rev-vdW-DF2 missed our pass mark (0.2 eV and 25%, with differences under 50% off and 85% right in sign). RPBE met it. Trends between faces are barely tested. No measured case had a halogen, a precursor or a large ligand, or was on Mo or a silicide.", "In all 26 whole reactions that were checked against tabulated enthalpies (of metal halides, carbonyls and RuO₄), all four methods put the way from the gaseous precursor to the film too far uphill, by a mean 1.6 to 1.9 eV a molecule (47% to 57% of the mean size). Their spread doesn't show this error, and how it's shared among the steps is unknown.", "A random 162 steps were searched again on PET-MAD alone, about three times as hard and from another seed. In rev-vdW-DF2 its top was over 0.1 eV lower (about 14% of a typical barrier) in 24, and that much higher in 11. Only 10 of the lower ones were converged saddles that lead to the products, and those were at most 0.5 eV lower.", "As a test of the program alone, VASP made r²SCAN+rVV10 single points on the same structures for 1099 steps of smaller fragments without spin. Its barriers differed from our DFT code's by a mean 0.004 eV (0.6% of their mean size), and by at most 0.03."], "outcome": "The top is a saddle that was converged on DFT's forces, with a negative curvature along its mode. DFT relaxations from its two sides gave the structures before and after it. Those could stop at 0.05 eV/Å, so either may be a shelf and no true minimum.", "top_above_the_reactants_eV": {"rev-vdW-DF2": 0.56, "r²SCAN+rVV10": 0.64, "optB88-vdW": 0.57, "RPBE": 0.47, "range": "0.17 eV, 30% of their mean size (0.08 eV without RPBE)"}, "top_above_the_free_molecule_eV": {"rev-vdW-DF2": -1.5, "r²SCAN+rVV10": -1.64, "optB88-vdW": -1.66, "RPBE": 1.54, "range": "3.20 eV, 202% of their mean size (0.16 eV without RPBE)", "signs": "differ, but only by RPBE's"}, "reaction_energy_eV": {"rev-vdW-DF2": -1.29, "r²SCAN+rVV10": -1.32, "optB88-vdW": -1.31, "RPBE": -1.75, "range": "0.46 eV, 32% of their mean size (0.03 eV without RPBE)", "signs": "agree"}, "rates": {"about": "By transition-state theory, at kT/h over the highest in free energy of the top and the two sides, with no tunnelling, diffusion or count of equivalent paths. Where two fragments meet, a constant is per site, and is to be multiplied by both coverages. The adsorbate's atoms vibrate harmonically on a rigid slab, with imaginary modes and those under 50 cm⁻¹ raised to that, which understates the entropy of what is loosely bound.", "°C": [200, 300, 400], "forward": {"rev-vdW-DF2_zero_point_change_to_the_top_eV": -0.06, "rev-vdW-DF2_prefactor_over_the_top_at_300_°C_per_s": "5.9e+12", "log10_rate_constant_per_s": {"rev-vdW-DF2": [7.4, 8.4, 9.0], "r²SCAN+rVV10": [6.5, 7.7, 8.4], "optB88-vdW": [7.3, 8.3, 9.0], "RPBE": [8.3, 9.1, 9.7], "range": [1.8, 1.4, 1.3], "range_without_RPBE": [0.9, 0.7, 0.6]}}, "backward": {"rev-vdW-DF2_zero_point_change_to_the_top_eV": 0.01, "rev-vdW-DF2_prefactor_over_the_top_at_300_°C_per_s": "5.4e+11", "log10_rate_constant_per_s": {"rev-vdW-DF2": [-8.1, -4.7, -2.2], "r²SCAN+rVV10": [-9.2, -5.6, -3.0], "optB88-vdW": [-8.4, -4.9, -2.4], "RPBE": [-12.1, -7.9, -5.0], "range": [4.0, 3.2, 2.8], "range_without_RPBE": [1.1, 0.9, 0.8]}}, "from_the_gas": {"about": "Of an ideal gas that is trapped at every collision, and then either leaves or takes this step, on 15 sites a nm².", "collisions_per_site_and_s_at_10_Pa": [4800.0, 4400.0, 4000.0], "log10_chance_per_collision": {"rev-vdW-DF2": [0.0, 0.0, 0.0], "r²SCAN+rVV10": [0.0, 0.0, 0.0], "optB88-vdW": [0.0, 0.0, 0.0], "RPBE": [-25.8, -22.9, -20.9], "range": [25.8, 22.9, 20.9], "range_without_RPBE": [0.0, 0.0, 0.0]}}}, "in_rev-vdW-DF2": {"apart": {"Al(CH3CH(CH2)CH3)2(iPr-amd)*": "Al to 2 Al; C to 1 Al (×2); N to 2 Al; N to 1 Al", "Al(CH3CH(CH2)CH3)(iPr-amd)*": "Al to 3 Al; C to 1 Al; N to 1 Al (×2)", "CH3CH(CH2)CH3*": "C to 1 Al"}, "along_the_path": {"before": {"eV_against_the_top_on_the_structures_mesh": -0.51, "parting_Al1–C2_Å": 2.12, "bonded": "Al to 2 Al; C to 1 Al (×2); N to 2 Al; N to 1 Al"}, "top": {"eV_against_the_top_on_the_structures_mesh": 0.0, "parting_Al1–C2_Å": 3.45, "bonded": "Al to 4 Al; C to 2 Al; H to 1 Al; C to 1 Al; N to 2 Al; N to 1 Al"}, "after": {"eV_against_the_top_on_the_structures_mesh": -1.34, "parting_Al1–C2_Å": 4.46, "bonded": "Al to 3 Al; C to 1 Al (×2); N to 2 Al; N to 1 Al"}}, "at_the_top": {"bonds_to_the_slab_Å": {"Al1–Al(s)": [2.54, 2.87, 3.05, 3.14], "C2–Al(s)": [2.19, 2.46], "H3–Al(s)": [1.94], "C32–Al(s)": [2.16], "N33–Al(s)": [2.01, 2.11], "N44–Al(s)": [2.1]}, "own_bonds_Å": {"C2–H3": 1.15, "C2–C5": 1.55, "C5–C7": 1.53, "C5–C11": 1.53, "Al1–C15": 2.02, "C15–C18": 1.54, "C18–C20": 1.53, "C18–C24": 1.53, "C28–C32": 1.53, "C32–N33": 1.54, "N33–C34": 1.52, "C34–C36": 1.53, "C34–C40": 1.53, "Al1–N44": 2.02, "C32–N44": 1.51, "N44–C45": 1.53, "C45–C47": 1.54, "C45–C51": 1.53}, "bader_charge_e": -3.14, "bader_charges_e": {"Al1": 0.97, "C2": -0.63, "C5": 0.08, "C7": 0.01, "C11": 0.02, "C15": -0.65, "C18": 0.07, "C20": 0.03, "C24": 0.01, "C28": 0.0, "C32": -0.04, "N33": -1.43, "C34": 0.3, "C36": 0.0, "C40": -0.01, "N44": -1.45, "C45": 0.28, "C47": 0.02, "C51": 0.0}, "work_function_eV": {"clean": 4.24, "with_it": 3.37}, "largest_move_of_a_slab_atom_Å": 0.34, "wavenumbers_cm-1": "22i 48 59 66 74 80 86 93 96 108 116 129 136 141 148 172 173 180 185 194 197 204 211 225 230 240 250 264 270 278 288 293 309 329 343 350 351 362 378 391 396 408 421 431 453 493 532 563 571 590 612 620 653 720 739 790 805 815 826 890 893 896 900 903 905 912 918 919 928 939 940 997 1010 1017 1041 1046 1046 1048 1091 1097 1104 1110 1134 1139 1144 1150 1152 1163 1186 1252 1281 1287 1291 1300 1310 1321 1325 1338 1339 1340 1343 1346 1356 1357 1358 1362 1365 1372 1389 1409 1411 1413 1420 1421 1424 1426 1427 1433 1437 1437 1442 1444 1445 1448 1449 1451 1460 2437 2839 2880 2890 2895 2896 2904 2913 2917 2917 2919 2925 2927 2928 2936 2950 2953 2954 2963 2965 2968 2975 2979 2979 2980 2981 2984 2990 2991 2992 3002 3011 3046 3048 3089", "structure_Å": "Al1 0.00 0.00 2.12; C2 -1.57 3.07 1.96; H3 -2.11 4.07 1.78; H4 -2.42 2.38 2.13; C5 -0.89 3.36 3.32; H6 -0.33 2.45 3.60; C7 0.10 4.52 3.29; H8 0.55 4.68 4.28; H9 -0.40 5.46 2.98; H10 0.92 4.34 2.57; C11 -1.95 3.61 4.41; H12 -2.66 2.77 4.49; H13 -1.48 3.77 5.39; H14 -2.54 4.51 4.17; C15 0.94 0.06 3.91; H16 0.46 0.72 4.67; H17 0.87 -0.96 4.32; C18 2.43 0.42 3.77; H19 2.83 -0.08 2.87; C20 3.25 -0.08 4.97; H21 2.90 0.39 5.90; H22 4.32 0.15 4.84; H23 3.15 -1.17 5.08; C24 2.62 1.93 3.59; H25 3.69 2.18 3.46; H26 2.25 2.48 4.47; H27 2.08 2.30 2.70; C28 -0.84 -2.94 2.82; H29 -0.59 -3.94 2.44; H30 0.13 -2.42 2.93; H31 -1.27 -3.05 3.83; C32 -1.72 -2.21 1.79; N33 -3.02 -2.98 1.54; C34 -3.66 -3.51 2.82; H35 -3.29 -2.86 3.62; C36 -3.25 -4.95 3.18; H37 -3.63 -5.20 4.18; H38 -2.17 -5.11 3.18; H39 -3.70 -5.67 2.47; C40 -5.18 -3.43 2.85; H41 -5.59 -2.50 2.42; H42 -5.65 -4.28 2.31; H43 -5.54 -3.49 3.90; N44 -1.89 -0.73 2.06; C45 -2.59 -0.15 3.29; H46 -2.22 0.89 3.29; C47 -2.20 -0.72 4.66; H48 -1.13 -0.89 4.78; H49 -2.73 -1.65 4.89; H50 -2.51 0.01 5.43; C51 -4.11 -0.05 3.21; H52 -4.45 0.33 2.24; H53 -4.59 -1.02 3.39; H54 -4.47 0.64 3.99; Al(s) -0.53 2.14 0.28; Al(s) 1.46 -0.09 0.05; Al(s) -2.43 -0.07 0.14; Al(s) -0.53 -2.12 -0.01; Al(s) -2.51 3.99 -0.11; Al(s) -4.32 -2.22 0.06; Al(s) -2.51 -4.15 -0.01"}}, "notes": ["Whatever has over nine atoms other than H is in a wider cell than the rest. Each energy is taken against its own cell's clean slab.", "In RPBE the reactant lies above the free molecule at this structure, so that method's rates here mean little.", "No barrier was sought between the gas and its adsorbed state."], "run_times": ["a search for a fragment's poses with the learned potential PET-MAD (180 atoms): 2,648 s on 16 vCPUs (Intel Xeon).", "a search for a step's saddles with the learned potential PET-MAD, 2 runs (180 atoms): 1,985 to 4,368 s each on 16 vCPUs (AMD EPYC, Intel Xeon).", "rev-vdW-DF2 search for a saddle and its ends in our DFT code, with the learned potential PET-MAD choosing the steps, 3 runs (180 atoms): 881 to 8,394 s each on 16 vCPUs (AMD EPYC, Intel Xeon).", "rev-vdW-DF2 relaxation of a slab in our DFT code (126 atoms): 69 s on 16 vCPUs (Intel Xeon).", "rev-vdW-DF2 single point on a slab in our DFT code, with a search for lower electronic states, 3 runs (126 to 180 atoms): 56 to 1,158 s each on 16 vCPUs (Intel Xeon).", "r²SCAN+rVV10 single point on a slab in our DFT code, with a search for lower electronic states, 2 runs (126 to 180 atoms): 351 to 859 s each on 16 vCPUs (AMD EPYC, Intel Xeon).", "optB88-vdW single point on a slab in our DFT code, with a search for lower electronic states, 2 runs (126 to 180 atoms): 335 to 435 s each on 16 vCPUs (Intel Xeon).", "RPBE single point on a slab in our DFT code, with a search for lower electronic states, 2 runs (126 to 180 atoms): 76 to 77 s each on 16 vCPUs (AMD EPYC).", "searches for saddles and their ends with a learned potential, and not DFT (180 atoms): 26 s on one shared H100.", "rev-vdW-DF2 force constants of an adsorbate by finite differences in our DFT code, 9 runs (180 atoms): 1,031 to 4,106 s each on 16 vCPUs (AMD EPYC, Intel Xeon)."]}